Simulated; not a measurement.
{"formula": "Y4P3Te", "space_group": "P6_3/mmc", "property": "orbital make-up of the electronic states", "method": {"name": "r²SCAN, with Löwdin's projections of the states", "program": "our DFT code", "known_error": "In our tests on 61 crystals, our DFT code and VASP agreed within 0.05 eV on a centre and 1 point on a share nine times in ten, but another choice of orbitals often changes a share by 10 to 60% of itself, and typically moves a centre by 0.1 eV, or by 0.3 for an early metal's d and 0.7 for a metal's p."}, "notes": ["Our DFT code projects the states on free atoms' orbitals, made orthogonal by Löwdin's method, and our own script averages over energy, so counts and shares are approximate.", "A shell's centre is the mean energy of the middle 80% of its filled states, over all its element's atoms, and its marks are the means around their 10% and 90% points. Its count includes its share of the bonds, so a formally empty shell has one too.", "Energies are from the Fermi level, and states are counted down to −17 eV. A shell may have gaps between its marks, so its centre is a mean and needn't be a level. Weight in a distant band can pull a mark far out, and the centre too.", "Densities of states are of both spins, and are converged to about 5%, except beside narrow peaks and in dips. Those at the Fermi level are averaged over about 0.1 eV, so beside a steep edge they take in its tail.", "The rest of the states lies in shells that aren't named, such as most elements' outer s, or in no orbital, as between the atoms. Most metals' empty p shells aren't projected on, so their neighbours' counts and shares take in part of that weight.", "The d shell of Y is wide enough to take in part of the neighbours' states, so its weight in the filled states and at the Fermi level can be too high.", "These states are calculated without spin–orbit coupling, which would split Te 5p."], "values": {"filled_shells": {"Y 4d": {"electrons_per_atom": 2.0, "centre_eV": null, "lower_mark_eV": null, "upper_mark_eV": -1.2}, "P 3p": {"electrons_per_atom": 4.0, "centre_eV": -3.08, "lower_mark_eV": -4.4, "upper_mark_eV": -2.2}, "Te 5s": {"electrons_per_atom": 1.7, "centre_eV": -12.29, "lower_mark_eV": -12.7, "upper_mark_eV": -11.6}, "Te 5p": {"electrons_per_atom": 4.6, "centre_eV": -3.89, "lower_mark_eV": -5.2, "upper_mark_eV": -2.4}}, "states_at_the_fermi_level_per_eV_per_atom": 0.19, "mean_states_per_eV_per_atom_in_ranges_from_the_fermi_level": {"−1.5 to 0 eV": 0.097, "−0.3 to 0 eV": 0.16, "0 to 0.3 eV": 0.28, "0 to 1.5 eV": 0.42}, "shares_at_the_fermi_level_percent": {"Y 4d": 85, "P 3p": 8, "Te 5p": 2, "the rest": 6}, "states_at_the_fermi_level_per_eV_per_atom_of_its_element": {"Y 4d": 0.31, "P 3p": 0.039, "Te 5s": 0.003, "Te 5p": 0.027}}, "structure": {"cell": {"a": 4.08, "c": 27.097}, "sites": [["Y", "4e", 0, 0, 0.1729], ["Y", "4f", "1/3", "2/3", 0.0576], ["P", "2a", 0, 0, 0], ["P", "4f", "1/3", "2/3", 0.6197], ["Te", "2c", "1/3", "2/3", 0.25]], "relaxed_in": "r²SCAN", "starting_structure": "a calculated one from the Alexandria database"}, "ground_state": {"method": "r²SCAN", "program": "our DFT code", "energy_above_hull_meV_per_atom": 0, "magnetic_order": "none"}, "notes_on_the_results": {"notes": ["Part of Y 4d lies far down, among the s bands, which pull its lower mark down to −9.3 eV, and can pull its centre too, which comes out at −3.56 eV, so neither is given as a value.", "Within 1.5 eV of the Fermi level the density of states, per eV and atom and averaged over about 0.1 eV, is highest (0.72) at the upper end of that range. Within 1.5 eV of the Fermi level it is lowest (0.018) at −1.10 eV."]}, "run_times": {"this_property": ["Our DFT code, r²SCAN single point with density of states (16 atoms, 300 k-points, 1,083-point k-mesh for the density of states): 19 s on 16 vCPUs (AMD EPYC)."]}}